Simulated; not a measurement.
{"formula": "Ca3Co7B2", "space_group": "R-3m", "property": "magnetocrystalline anisotropy and orbital moments", "method": {"name": "r²SCAN with spin–orbit coupling, in the projected form, by second variation, summed by tetrahedra, without the spins' canting", "program": "dft", "known_error": "On 20 ferromagnetic metals in our tests, given their measured structures and orders, it had the measured easy direction for 16 and the anisotropy constant within a factor of two for 10, but another order can reverse its sign. r²SCAN has no unique form for spins that can tilt. On 60 random magnets with small cells, in the DFT code but with smearing, older PAW data and coarser k-meshes, the spin–orbit part in its multicollinear form, which we trust less, differed from the projected form's by a median of 21%, and had the other sign for 6."}, "notes": ["The anisotropy is for 0 K, and includes the dipolar energy. We haven't tested the orbital moments against measurements.", "The remaining notes are on the crystal's structure and ground state.", "r²SCAN puts the magnetic metals Cr, Fe and Co too low in energy beside many of their compounds, so one that has been made can seem unstable, most of all where that element is among its competing phases.", "r²SCAN can give a metal moments that are too large, or that the real one lacks, and can choose the wrong order."], "structure": {"cell": {"a": 5.196, "c": 20.895}, "sites": [["Ca", "3a", 0, 0, 0], ["Ca", "6c", 0, 0, 0.1462], ["Co", "3b", 0, 0, 0.5], ["Co", "18h", 0.1607, 0.8393, 0.4002], ["B", "6c", 0, 0, 0.3292]], "relaxed_in": "r²SCAN", "starting_structure": "a calculated one from the Alexandria database"}, "values": {"anisotropy_constant_MJ_per_m3": 0.098, "anisotropy_energy_meV_per_magnetic_atom": 0.014, "easy_axis": "c", "direction_is_clear_of_the_k_point_error": true, "orbital_moments_μB": {"spins along c": {"Co1": 0.077, "Co2": 0.073}, "spins along a": {"Co1": 0.084, "Co2": 0.075}}}, "ground_state": {"method": "r²SCAN", "program": "dft", "energy_above_hull_meV_per_atom": 150, "magnetic_order": "antiferromagnetic"}, "notes_on_the_results": {"notes": ["In the calculated order, spins are parallel out to 2.69 Å, and opposed in all of the Co2–Co2 pairs at 2.79 Å and in all at 3.81 Å. An element's sites are numbered as they come in the structure. The real crystal's pattern can be another.", "Spin–orbit coupling is added to the collinear state by second variation. In r²SCAN the spin moments within atomic spheres are Ca2 ±0.16, Co1 ±1.92, Co2 ±1.46 μB.", "The easy axis is c. Spins at right angles to it, along a, cost 0.0143 meV per magnetic atom more, so K = 0.098 MJ/m³, to within about 0.004 from the k-points and how they are summed.", "In meV per magnetic atom, the energy along a less that along c is made of +0.040 from spin–orbit coupling in second variation with smearing, −0.001 from removing the smearing and −0.025 from the dipolar fields between the atoms (without a sample's shape). Half the change in each element's spin–orbit energy is Ca +0.004, Co +0.035, B +0.000. That splits what two elements cause together equally between them, and would add up to the first part if second order were exact.", "Orbital moments are means over a site's atoms, projected on orthogonalised (Löwdin) atomic orbitals, in second variation, and positive where parallel to the atom's spin.", "The dipolar part is summed over the spin density of the run without spin–orbit coupling. It leaves out each atom's field on itself, taking an atom to be all the points that lie nearest to it. With touching spheres as the atoms, it would be −0.0228 meV per magnetic atom, in place of −0.0246.", "In its projected form, r²SCAN sees the spin density only along the direction that is being tested, so a tilt of the spins away from that direction has no exchange field. Symmetry lets the spins cant when they lie along some of these directions. The projected form leaves out the energy of that canting, which can exceed the whole anisotropy, and reverse its sign.", "The finest k-mesh has 1,152 points. The directions' energies are summed on it by tetrahedra, which have no smearing but converge more slowly with the k-mesh. The density, the spin and orbital moments and the elements' shares have a Gaussian smearing of 0.1 eV. The PAW data and the cutoff, of 561 eV, are the defaults of the DFT code."]}, "run_times": {"this_property": ["r²SCAN single point (24 atoms, 144 k-points, spin-polarised): 27 s on 8 vCPUs (Intel Xeon).", "NumPy and SciPy, dipolar sum over the spin density: 10 s on 8 vCPUs (Intel Xeon).", "r²SCAN single point with force-theorem magnetic anisotropy, continued from the converged state (24 atoms, 144 k-points, 1,152-point k-mesh for the non-self-consistent bands, spin-polarised): 8.2 min on 8 vCPUs (Intel Xeon).", "Together these used 70 vCPU-minutes."]}}